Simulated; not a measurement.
{"formula": "KNaLaBiO5", "space_group": "P4/nmm", "property": "electric field gradients and quadrupole couplings", "method": {"name": "r²SCAN", "program": "dft", "known_error": "In our tests on 74 crystals, 83 quadrupole couplings of various elements lay typically 10% from the measured ones, and within 25% four times in five, though small ones can be far off."}, "notes": ["The gradients are for atoms at rest. Vzz is the tensor's principal value of largest size. A coupling is the size of eQVzz/h, for the isotope's tabulated quadrupole moment Q (Stone, IAEA, INDC(NDS)-0833, 2021, and for Bi arXiv:2503.19488). A site's number counts its element's sites in the structure's order. The gradients are calculated with harder PAW data than usual, which can change the gradients at elements other than Bi by about a tenth.", "Spin–orbit coupling is left out, which can move the gradients at and beside Bi. In our tests it moved some heavy elements' by next to nothing, and Bi's in Bi₂Se₃ by over half.", "The remaining notes are on the crystal's structure and ground state.", "The gap in r²SCAN is typically 20 to 30% too narrow, by our tests."], "values": {"sites": {"K": {"Vzz_1e21_V_per_m2": 2.3, "asymmetry": 0.0, "isotope": "39K", "quadrupole_coupling_size_MHz": 3.36, "highest_NQR_line_MHz": 1.68}, "Na": {"Vzz_1e21_V_per_m2": 0.64, "asymmetry": 0.0, "isotope": "23Na", "quadrupole_coupling_size_MHz": 1.6, "highest_NQR_line_MHz": 0.801}, "La": {"Vzz_1e21_V_per_m2": -1.83, "asymmetry": 0.0, "isotope": "139La", "quadrupole_coupling_size_MHz": 9.13, "highest_NQR_line_MHz": 1.96}, "Bi": {"Vzz_1e21_V_per_m2": -3.9, "asymmetry": 0.0, "Vzz_axis": "along c (towards a neighbouring O)", "isotope": "209Bi", "quadrupole_coupling_size_MHz": 39.8, "highest_NQR_line_MHz": 6.64}, "O1": {"Vzz_1e21_V_per_m2": 13.6, "asymmetry": 0.0, "isotope": "17O", "quadrupole_coupling_size_MHz": 8.4, "highest_NQR_line_MHz": 2.52}, "O2": {"Vzz_1e21_V_per_m2": 10.1, "asymmetry": 0.24, "isotope": "17O", "quadrupole_coupling_size_MHz": 6.28, "highest_NQR_line_MHz": 1.86}}}, "structure": {"origin_choice": 2, "cell": {"a": 5.907, "c": 8.545}, "sites": [["K", "2a", 0.75, 0.25, 0], ["Na", "2c", 0.25, 0.25, 0.2364], ["La", "2b", 0.75, 0.25, 0.5], ["Bi", "2c", 0.25, 0.25, 0.7432], ["O", "2c", 0.25, 0.25, 0.9763], ["O", "8j", 0.0127, 0.0127, 0.6711]], "relaxed_in": "r²SCAN", "starting_structure": "a calculated one from the Open Quantum Materials Database"}, "ground_state": {"method": "r²SCAN", "program": "dft", "energy_above_hull_meV_per_atom": 22, "magnetic_order": "none"}, "notes_on_the_results": {"notes": ["By Löwdin's projections, Bi's p orbital along the axis of Vzz holds 0.60 electrons, and the two across it 0.60 each on average. These counts move charge from anions to cations, so they compare only between sites with like neighbours, and to about 0.03 electron. In our tests an imbalance of under 0.2 electron followed the gradient poorly."]}, "run_times": {"this_property": ["r²SCAN single point with electric field gradients (18 atoms, 150 k-points, 800 eV cutoff): 43 s on 4 vCPUs (Intel Xeon).", "r²SCAN single point (18 atoms, 150 k-points): 26 s on 4 vCPUs (Intel Xeon).", "Together these used 4.6 vCPU-minutes."]}}